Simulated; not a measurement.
{"formula": "Pd7B3", "space_group": "P6_3mc", "property": "optical response and colour of a metal", "method": {"name": "r²SCAN", "program": "dft", "known_error": "In our tests on 21 metals, its reflectance near 633 nm missed the measured one by 4 percentage points in the median, but by 19 to 28 in copper, TiN and AuAl₂, and in an earlier test by 38 in VN."}, "notes": ["The spectrum is that of independent particles, without local fields or spin–orbit coupling. The free electrons' damping isn't calculated, but taken as 0.1 eV. The transitions between bands are smeared by 0.1 eV, and their lifetimes, which would smooth peaks and dips, are left out.", "A reflectance is a flat surface's at normal incidence, and the colour is that of its mirror reflection in daylight. They and ε are means over polarisations. The film is free-standing and has that mean ε, and the sunlight is AM1.5G. The sphere is far smaller than the wavelength, and a value for a range is a mean over photon energy.", "The lowest plasmon is taken as the first energy at which ε₁ rises through zero with an ε₂ under 2, or under 5 if that zero is sharp. The strongest peak of energy loss can lie far higher. Over 8 eV ε₁ often grazes zero, so the plasmon can be many eV wide, and another zero could have counted. Its energy hasn't been tested against measurement."], "values": {"unscreened_plasma_energy_of_free_electrons_eV": 3.36, "least_unscreened_plasma_energy_over_polarisations_eV": 2.65, "polarisation_of_plasmon_and_onset": "along c", "lowest_plasmon_eV": 20.01, "interband_onset_eV": null, "reflectance_percent": {"450 nm": 46, "550 nm": 50, "633 nm": 54, "650 nm": 56}, "permittivity_at_633_nm": {"ε1": -3.6, "ε2": 15}, "interband_ε2": {"0.5 eV": 115, "0.75 eV": 76, "1 eV": 48, "1.25 eV": 25, "1.5 eV": 19, "2 eV": 15, "3 eV": 11, "5 eV": 8.0}, "plasmonic_quality_−ε1/ε2_at_633_nm": 0.24, "colour_CIELAB": {"L*": 77, "a*": 0, "b*": 5, "C*": 5}, "sunlight_absorbed_by_an_opaque_piece_percent": 39, "daylight_through_a_10_nm_film_percent": 30, "width_of_hyperbolic_range_eV": 0.0, "absorption_of_a_small_sphere_in_water_um2_per_um3": {"400 to 700 nm": 19, "700 to 1350 nm": 5.4}, "mean_interband_ε2_from_800_to_2500_nm": 52}, "structure": {"cell": {"a": 7.639, "c": 4.879}, "sites": [["Pd", "2b", "1/3", "2/3", 0], ["Pd", "6c", 0.1235, 0.8765, 0.1655], ["Pd", "6c", 0.4543, 0.5457, 0.526], ["B", "6c", 0.1886, 0.8114, 0.7715]], "relaxed_in": "r²SCAN", "starting_structure": "a calculated one from the Alexandria database"}, "ground_state": {"method": "r²SCAN", "program": "dft", "energy_above_hull_meV_per_atom": 26, "magnetic_order": "none"}, "notes_on_the_results": {"notes": ["The DFT code found the electrons' ground state again for the spectrum, with its own PAW datasets, at the structure that an earlier build had relaxed. The spectrum's ε₁ includes, at each photon energy, the part from the empty bands above those that are summed, and from the atoms' cores where their datasets allow that.", "The free electrons' plasma energy is 3.36 eV (2.6 across c and 4.5 along c). The plasmon is given for light polarised along c, where the crystal conducts best. That polarisation's ε₁ first rises through zero at 2.24 eV, but with an ε₂ of 12 that is too damped to count as a plasmon. The lowest zero that is sharp, or has little loss, is the plasmon at 20.01 eV.", "For light polarised along c, the ε₂ of the transitions between bands is already over 1 at 0.3 eV, the lowest energy that is looked at, so no onset is given. A clear window, in which it stays under 1 just above the plasmon, is looked for only where the plasmon lies under 5 eV.", "The absorption of a small sphere of it in water has no strong, clear peak between 0.5 and 5 eV, but rises to 52 μm² per μm³ by 5 eV. The sphere's plasmon needs ε₁ near −3.5 and a small ε₂.", "From 5.11 eV to 7.12 eV, ε₁ is negative for one polarisation and positive for another, and that is the widest of several such stretches. But to count as hyperbolic it has to be larger in size than ε₂ in both, and no such range is 0.05 eV wide. Within that stretch it comes nearest at 5.69 eV, where ε is −0.86 + 6.7i across c and 0.80 + 5.9i along c.", "ε₁ only grazes zero at the plasmon of 20.01 eV, so a small change in ε₁ would remove that crossing. From 19.74 eV, where it turns negative, up to the plasmon, it stays within 0.03 of zero."]}, "run_times": {"this_property": ["r²SCAN single point with independent-particle optics (20 atoms, 324 k-points, 154 empty bands, k·p interpolation between the k-points): 2.8 min on 16 vCPUs (Intel Xeon)."]}}